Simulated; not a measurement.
{"stack_from_the_bottom_up": "Cu(111) | Ru(0001), strained to match atom for atom", "subject": "The electrical resistance and the adhesion of a clean, sharp join of two conductors, as at the floor of a via in a chip's wiring.", "series": ["Sharp joins of Cu and Ru (what changes is their faces or their orientation, and with those the strains of the match)"], "method": {"structure": "Plane-wave PAW r²SCAN in our DFT code, at 0 K, with a smooth cutoff centred on 450 eV and no spin–orbit coupling. The slab has 40 atoms and 24 Å², with vacuum beyond it and a dipole correction. Its crystals share one plane lattice, at which each bulk was relaxed along the normal. Each lead's outer planes keep that bulk's spacing, and the upper ones move as one block. The rest was relaxed with 36 k-points in the plane and 0.2 eV of Gaussian smearing, without spin.", "search": "The learned potentials PET-MAD-XS and PET-MAD proposed forms, in 360 relaxations and short anneals. Those varied each crystal's translation and twin, and the number of each lead's atoms at its face (by whole formula units), which come from or go to its bulk. 2 of 2 independent searches ended within 0.01 J/m² of PET-MAD's lowest. r²SCAN relaxed 6 forms, and the lowest that kept both leads' crystals whole is given. The faces, their terminations and orientation, and the repeat were chosen, and not searched. The interfaces were kept sharp, so mixing and reaction weren't tried.", "resistance": "Landauer transmission at zero bias between two semi-infinite perfect crystals, from plane-wave PAW DFT in our DFT code, in r²SCAN, PBEsol and LAK (the meta-GGA of Lebeda, Aschebrock and Kümmel), all on one structure. The junction's potential comes from a slab of 84 atoms, with about 15 Å or more of each crystal, k-points that span 38 Å or more, a Gaussian smearing of 0.1 eV and no search for lower electronic states. Each crystal's potential comes from a bulk run of its own. The plane waves fade out smoothly around 450 eV in r²SCAN, 360 eV in PBEsol and 570 eV in LAK. The conductance per area, G, is averaged over the electrons' energies at 300 K, with the atoms at rest, and is summed over 202 inequivalent k-points in r²SCAN, on a fixed mesh of 20×20. With G₁ and G₂ the perfect crystals' ballistic conductances, the specific resistance is 1/G − (1/G₁ + 1/G₂)/2, a formula that takes the arriving electrons' directions to be randomised. 1 fΩ m² is 10⁻¹⁵ Ω m².", "adhesion": "The work of adhesion parts two materials. A bare lead is left with a perfect, pure face, for which any atoms come from or go to its bulk. Each half keeps the stack's plane lattice, and was shaken and relaxed by r²SCAN, with no search for reconstructions. The energies are single points with 74 k-points and 0.15 eV of smearing, extrapolated to none, each with a search for lower electronic states, which tries other magnetic orders in r²SCAN only. PBEsol and RPBE use r²SCAN's structures, scaled evenly to their own mean volume of the two leads."}, "checks_and_errors": {"resistance": "This method missed its lab check. On sharp joins of 27 pairs of elemental metals, the main method differed from the resistances measured in cold, mostly sputtered multilayers by a factor of 1.8 on average, with 16 too high, and several off by over threefold. A magnet counted by a quarter of the sum of its two spins' resistances. Without the 4 pairs that mix most in those samples the mean factor was 1.6. Where two pairs' measurements differ by over 75%, it ordered them rightly 83% of the time. Through a layer of h-BN it was many orders of magnitude under the one measurement, whose transferred sheet may not have been in clean contact. We found no usable measurement for a conducting liner, a residue or a compound's join. As a second code, SIESTA with TBtrans repeated 88 of our smaller junctions in PBEsol, on the same structures and by the same formula. Of those, 53 had a liner or residue, and 81 were drawn at random. It gave no result on 2 more. It hadn't finished 2 more. Our DFT code's whole resistance differed from SIESTA's by a median 1.9%, and by at most 17%.", "adhesion": "Works of adhesion missed our lab check, on 12 similar pairs, nearly all with Cu. Clean cells at 0 K differed from the measurements, most of which were made hot, by 99% of their size on average (10 too high).", "our_tests_of_these_stacks": "In 12 stacks, longer leads with refined k-points moved the resistance by under 4%, but by 9% through graphene. In eight, denser k-points moved the work by under 1%. Relaxing 4 Å more of each lead moved the work by up to 3%, and the resistance by up to 4% in six joins and by 5, 9 and 21% through three crystalline films. In 12 joins drawn at random, a search of twice the effort from another seed found a form over 0.01 J/m² lower once, by 0.02 J/m². Another orientation can change both values far more.", "limits": "A real join is often rough, mixed or contaminated. A small repeat has no widely spaced misfit dislocations, and fixes the crystals' orientation and strain."}, "layers_in_r²SCAN": {"lower Cu": {"crystal": "fcc", "surface_cells": 4, "principal_strains_in_the_plane_percent": [3.5, 3.5], "strain_along_the_normal_percent": -2.5}, "upper Ru": {"crystal": "hcp", "surface_cells": 4, "principal_strains_in_the_plane_percent": [-3.3, -3.3], "strain_along_the_normal_percent": 1.8, "least_angle_between_its_closest_rows_and_those_of_the_crystal_below_deg": 0}, "atoms_added_to_the_lower_and_the_upper_lead's_perfect_face": [0, 0]}, "resistance": {"by_method": {"r²SCAN": {"specific_resistance_fOhm_m2": 1.12, "conductance_per_fOhm_m2": 0.5365, "perfect_crystal's_ballistic_conductance_per_fOhm_m2": {"lower Cu": 1.11, "upper Ru": 1.73}, "percent_of_channels_reflected": {"lower Cu": 51.5, "upper Ru": 69.0}, "percent_that_must_reflect_for_want_of_a_channel_at_the_same_wavevector_of_this_cell": {"lower Cu": 0.0, "upper Ru": 36.0}, "change_in_the_resistance_on_every_other_k_point_percent": 1.5}, "PBEsol": {"specific_resistance_fOhm_m2": 1.13, "conductance_per_fOhm_m2": 0.533, "perfect_crystal's_ballistic_conductance_per_fOhm_m2": {"lower Cu": 1.11, "upper Ru": 1.72}, "percent_of_channels_reflected": {"lower Cu": 51.8, "upper Ru": 69.0}, "percent_that_must_reflect_for_want_of_a_channel_at_the_same_wavevector_of_this_cell": {"lower Cu": 1.0, "upper Ru": 36.0}, "change_in_the_resistance_on_every_other_k_point_percent": 2.1}, "LAK": {"specific_resistance_fOhm_m2": 1.12, "conductance_per_fOhm_m2": 0.5395, "perfect_crystal's_ballistic_conductance_per_fOhm_m2": {"lower Cu": 1.11, "upper Ru": 1.75}, "percent_of_channels_reflected": {"lower Cu": 51.3, "upper Ru": 69.1}, "percent_that_must_reflect_for_want_of_a_channel_at_the_same_wavevector_of_this_cell": {"lower Cu": 0.0, "upper Ru": 37.0}, "change_in_the_resistance_on_every_other_k_point_percent": 3.0}}, "range_across_methods_as_percent_of_their_mean": 1.5, "what_it_adds_to_a_via_of_10_by_10_nm_in_r²SCAN_ohm": 11.2, "specific_resistance_if_the_join_scattered_every_electron_at_random_from_r²SCAN's_leads_fOhm_m2": 0.74}, "adhesion": {"lower Cu | upper Ru": {"work_of_adhesion_J_m2": {"r²SCAN": 3.72, "PBEsol": 3.98, "RPBE": 2.91}, "work_functions_of_the_parted_faces_in_r²SCAN_eV": {"lower half": 4.69, "upper half": 5.09}}}, "other_low_forms": [{"r²SCAN_energy_over_the_given_form_J_m2": 0.007, "r²SCAN_specific_resistance_fOhm_m2": 1.08}], "bonds_and_charges_in_r²SCAN": {"lower Cu | upper Ru": {"spacing_of_the_two_first_layers_A": 2.18, "their_ranges_of_heights_A": [0.0, 0.0], "pairs_of_the_two_materials": {"Cu-Ru": {"shortest_A": 2.65, "within_3.32_A": {"per_nm2": 50.6, "mean_A": 2.65}}}, "atoms_at_the_interface": {"lower Cu": {"Cu": {"atoms": 4, "mean_bader_charge_e": 0.03}}, "upper Ru": {"Ru": {"atoms": 4, "mean_bader_charge_e": -0.04}}}}, "the leads' deeper relaxed planes": {"lower Cu": {"Cu": {"atoms": 8, "mean_bader_charge_e": 0.0}}, "upper Ru": {"Ru": {"atoms": 8, "mean_bader_charge_e": 0.01}}}, "net_bader_charge_e_per_nm2": {"lower Cu": 0.4, "upper Ru": -0.4}}, "structure": {"about": "The relaxed slab. Its first 8 atoms and its next 8 are perfect crystal, which the lower and the upper lead continue.", "cell_A": [[5.2326, 0.0, 0.0], [-2.6163, 4.5316, 0.0], [0.0, 0.0, 32.0]], "atoms_A": [["Cu", 0.0, 3.021, 8.512], ["Cu", 1.308, 0.755, 8.512], ["Cu", 2.616, 3.021, 8.512], ["Cu", 3.924, 0.755, 8.512], ["Cu", -1.308, 3.776, 6.5], ["Cu", 0.0, 1.511, 6.5], ["Cu", 1.308, 3.776, 6.5], ["Cu", 2.616, 1.511, 6.5], ["Ru", 0.001, 3.021, 23.198], ["Ru", 2.617, 3.021, 23.198], ["Ru", 3.926, 0.756, 23.198], ["Ru", 1.309, 0.756, 23.198], ["Ru", -1.307, 2.266, 25.367], ["Ru", 1.309, 2.266, 25.367], ["Ru", 2.617, 0.0, 25.367], ["Ru", 0.001, 0.0, 25.367], ["Cu", 3.925, 0.758, 14.551], ["Cu", 2.617, 3.024, 14.551], ["Cu", 1.309, 0.758, 14.551], ["Cu", 0.001, 3.023, 14.551], ["Cu", 2.617, 1.508, 12.535], ["Cu", 1.308, 3.774, 12.535], ["Cu", 0.0, 1.508, 12.535], ["Cu", -1.308, 3.774, 12.535], ["Cu", 1.308, 2.262, 10.52], ["Cu", 2.616, -0.004, 10.52], ["Cu", -1.308, 2.262, 10.52], ["Cu", 0.0, -0.004, 10.52], ["Ru", -1.307, 2.273, 16.732], ["Ru", 1.309, 2.273, 16.732], ["Ru", 2.617, 0.007, 16.732], ["Ru", 0.001, 0.007, 16.732], ["Ru", 0.001, 3.027, 18.851], ["Ru", 2.618, 3.027, 18.851], ["Ru", 3.926, 0.761, 18.851], ["Ru", 1.309, 0.761, 18.851], ["Ru", -1.307, 2.273, 21.03], ["Ru", 1.309, 2.273, 21.03], ["Ru", 2.617, 0.007, 21.03], ["Ru", 0.001, 0.007, 21.03]]}, "run_times": ["r²SCAN relaxation of a bulk crystal, in our DFT code, 2 runs (1 to 2 atoms): 5 to 7 s each on 8 vCPUs (AMD EPYC).", "r²SCAN relaxation of the bulk crystals on their common plane lattice, in our DFT code (1 atoms): 13 s on 8 vCPUs (AMD EPYC).", "search for the stack's forms with the learned potentials PET-MAD-XS and PET-MAD, 2 runs (40 atoms): 133 to 139 s each on 16 vCPUs (AMD EPYC, Intel Xeon).", "r²SCAN relaxation of the stack, in our DFT code, 6 runs (40 atoms): 107 to 213 s each on 8 vCPUs (AMD EPYC).", "r²SCAN single point, in our DFT code, 2 runs (40 atoms): 26 s each on one H200.", "r²SCAN relaxation of one of the parted halves, in our DFT code, 2 runs (20 atoms): 29 to 33 s each on 8 vCPUs (AMD EPYC).", "r²SCAN single point, in our DFT code, 2 runs (20 atoms): 175 to 203 s each on 8 vCPUs (AMD EPYC).", "PBEsol relaxation of a bulk crystal, in our DFT code, 2 runs (1 to 2 atoms): 5 to 10 s each on 8 vCPUs (AMD EPYC).", "PBEsol single point, in our DFT code, 2 runs (20 atoms): 89 to 121 s each on 8 vCPUs (AMD EPYC).", "RPBE relaxation of a bulk crystal, in our DFT code, 2 runs (1 to 2 atoms): 5 to 7 s each on 8 vCPUs (AMD EPYC).", "RPBE single point, in our DFT code, 2 runs (20 atoms): 102 to 126 s each on 8 vCPUs (AMD EPYC).", "PBEsol single point, in our DFT code (40 atoms): 16 s on one H200.", "RPBE single point, in our DFT code (40 atoms): 18 s on one H200.", "r²SCAN transmission in our DFT code, 2 runs (84 atoms): 35 to 44 s each on one H200.", "PBEsol transmission in our DFT code (84 atoms): 38 s on one H200.", "LAK transmission in our DFT code (84 atoms): 42 s on one H200."]}